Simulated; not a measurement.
{"material": "monolayer HfS₂ on TiSe₂", "family": "contacts to monolayer semiconductors", "design": {"channel": "HfS2", "contact": "TiSe2", "face": null}, "system": "monolayer HfS₂ on TiSe₂", "channel": "HfS₂", "contact": "TiSe₂", "contact_structure": "1T", "contact_face": "(0001)", "method": "One unstrained sheet on a slab of the contact, relaxed in r²SCAN+rVV10 by our DFT code, with 0.1 eV of Gaussian smearing, from a structure that the learned potential PET-MAD had chosen and relaxed. The free sheet's HSE06 band edges, with spin–orbit shifts from r²SCAN in VASP, are placed by the electrostatic potential at the sheet's innermost atoms. The values are the cells' weighted mean.", "check_against_measurements": {"summary": "Against published spectra of 18 monolayers on clean conductors (such as those of Bruix et al.), hole barriers were 0.20 eV off (root mean square, and 0.64 at worst), and the change from one channel to another 0.13 eV off, while three monolayer transistors' electron barriers (Xing et al. and Liu et al.) were 0.16 to 0.63 eV under the calculated ones. The change from one contact to another is much less sure: in those spectra it was 0.23 eV off, no better than predicting no change (0.20), and in devices, mostly of thicker flakes that were calculated as one sheet, it was 0.34 eV off against 0.42, a gain that rests on one laboratory's series, with only 5 of 14 large calculated changes measured at half their size or more. One more measured contact gave no result, as its relaxation didn't settle. A later comparison, with one spectrum each of MoSSe, WSSe, PtTe₂, phosphorene, arsenene and PbI₂ (such as that of Sakano et al.), was worse: their hole barriers were 0.38 eV off (0.73 for phosphorene), and a change of channel 0.41 eV, against 0.73 for predicting none. Beyond those, only the dichalcogenides of Mo and W, PtSe₂, InSe and GaSe were compared. The other properties, the metallic compounds and most of the other contacts weren't.", "properties": {"electron barrier": {"bar": "missed, with an error of 0.23 eV in a change of contact in spectra, against 0.20 for predicting no change, though it met the bar in devices and, over all the spectra, for a change of channel", "least_change_taken_as_resolved": "0.45 eV"}, "hole barrier": {"bar": "missed, with an error of 0.23 eV in a change of contact in spectra, against 0.20 for predicting no change, though it met the bar in devices and, over all the spectra, for a change of channel", "least_change_taken_as_resolved": "0.45 eV"}}, "failed": {"a barrier's change between two contacts, against spectra": "an error in a change of 0.23 eV, against a bar of 0.40 and 0.20 for predicting no change, though it beat that against devices"}}, "limits": "This is an ideal, clean and static contact to an undoped sheet, unlike a metal that is evaporated straight onto one. The free sheet's edges are moved rigidly, which leaves out the contact's screening of the gap and the mixing of their states. Barriers read from transistors can be far lower. Only pure Fe, Co and Ni have spin, and no charge density wave is looked for, though a contact's free top layer can relax into one. The sheet can shift one thin slab's work function by up to about 0.3 eV.", "definitions": "The electron barrier is the sheet's conduction edge less the Fermi level, and the hole barrier the Fermi level less its valence edge. The spacing is between the two facing planes of atoms. The work of separation parts the two without letting either relax.", "free_sheet": {"structure": "1T", "lattice_A": [3.633, 3.633], "ionisation_energy_eV": 6.946, "electron_affinity_eV": 4.893}, "values": {"electron_barrier_eV": 0.587, "hole_barrier_eV": 1.466, "work_function_of_slab_underside_eV": 5.512, "vacuum_level_change_on_adding_sheet_eV": -0.03, "rigid_work_of_separation_J_per_m2": 0.266, "spacing_between_outer_planes_A": 3.251}, "cells": [{"contact_thickness": "2 layers", "contact_strains": [0.0251, 0.0251], "area_A2": 11.43, "weight": 0.377, "values": {"electron_barrier_eV": 0.637, "hole_barrier_eV": 1.416, "work_function_of_slab_underside_eV": 5.593, "vacuum_level_change_on_adding_sheet_eV": -0.065, "rigid_work_of_separation_J_per_m2": 0.298, "spacing_between_outer_planes_A": 3.049}, "largest_force_eV_per_A": 0.003, "structure_from_learned_potential": {"cell_A": [[3.633, 0.0, 0.0], [-1.817, 3.146, 0.0], [0.0, 0.0, 29.026]], "symbols": ["Hf", "S", "S", "Se", "Ti", "Se", "Se", "Ti", "Se"], "positions_A": [[1.818, 0.965, 20.596], [1.818, 3.066, 22.026], [3.635, 2.015, 19.156], [0.005, -0.068, 16.051], [1.821, 0.953, 14.566], [0.006, 2.029, 13.073], [0.0, 0.0, 9.981], [1.817, 1.049, 8.488], [0.0, 2.098, 7.0]]}, "structure_after_dft": {"cell_A": [[3.633, 0.0, 0.0], [-1.817, 3.146, 0.0], [0.0, 0.0, 29.026]], "symbols": ["Hf", "S", "S", "Se", "Ti", "Se", "Se", "Ti", "Se"], "positions_A": [[1.82, 0.978, 20.533], [1.82, 3.075, 21.97], [3.637, 2.027, 19.095], [0.002, -0.043, 16.046], [1.819, 1.008, 14.56], [0.002, 2.056, 13.074], [0.0, 0.0, 10.043], [1.817, 1.049, 8.561], [0.0, 2.098, 7.071]]}}, {"contact_thickness": "2 layers", "contact_strains": [-0.0152, -0.0152], "area_A2": 137.18, "weight": 0.623, "values": {"electron_barrier_eV": 0.556, "hole_barrier_eV": 1.497, "work_function_of_slab_underside_eV": 5.463, "vacuum_level_change_on_adding_sheet_eV": -0.01, "rigid_work_of_separation_J_per_m2": 0.247, "spacing_between_outer_planes_A": 3.374}, "largest_force_eV_per_A": 0.025, "structure_from_learned_potential": {"cell_A": [[0.0, 12.586, 0.0], [-10.9, -6.293, 0.0], [0.0, 0.0, 29.593]], "symbols": ["Hf", "S", "S", "Hf", "S", "S", "Hf", "S", "S", "Hf", "S", "S", "Hf", "S", "S", "Hf", "S", "S", "Hf", "S", "S", "Hf", "S", "S", "Hf", "S", "S", "Hf", "S", "S", "Hf", "S", "S", "Hf", "S", "S", "Se", "Se", "Se", "Se", "Se", "Se", "Se", "Se", "Se", "Se", "Se", "Se", "Se", "Ti", "Ti", "Ti", "Ti", "Ti", "Ti", "Ti", "Ti", "Ti", "Ti", "Ti", "Ti", "Ti", "Se", "Se", "Se", "Se", "Se", "Se", "Se", "Se", "Se", "Se", "Se", "Se", "Se", "Se", "Se", "Se", "Se", "Se", "Se", "Se", "Se", "Se", "Se", "Se", "Se", "Se", "Ti", "Ti", "Ti", "Ti", "Ti", "Ti", "Ti", "Ti", "Ti", "Ti", "Ti", "Ti", "Ti", "Se", "Se", "Se", "Se", "Se", "Se", "Se", "Se", "Se", "Se", "Se", "Se", "Se"], "positions_A": [[-17.038, -0.256, 21.132], [-17.044, 1.835, 22.58], [-15.207, 0.801, 19.715], [-13.4, -0.253, 21.15], [-13.398, 1.842, 22.592], [-11.581, 0.807, 19.715], [-15.222, 2.889, 21.173], [-15.23, 4.997, 22.593], [-13.407, 3.946, 19.744], [-17.043, 6.036, 21.15], [-17.041, 8.146, 22.566], [-15.227, 7.079, 19.714], [-11.583, 2.898, 21.163], [-11.582, 5.002, 22.589], [-9.779, 3.956, 19.709], [-13.411, 6.044, 21.167], [-13.411, 8.153, 22.579], [-11.601, 7.094, 19.718], [-15.224, 9.188, 21.134], [-15.224, 11.284, 22.568], [-13.401, 10.241, 19.7], [-7.954, 2.895, 21.13], [-7.95, 4.993, 22.565], [-6.136, 3.943, 19.685], [-9.774, 6.046, 21.148], [-9.773, 8.144, 22.578], [-7.956, 7.092, 19.698], [-11.59, 9.19, 21.146], [-11.583, 11.288, 22.578], [-9.77, 10.235, 19.701], [-7.957, 9.183, 21.146], [-7.958, 11.285, 22.577], [-6.132, 10.223, 19.721], [-9.769, 12.334, 21.143], [-9.758, 14.436, 22.575], [-7.955, 13.378, 19.697], [-0.002, -0.016, 16.332], [-0.84, 3.382, 16.347], [-3.343, 0.958, 16.332], [-5.862, -1.447, 16.327], [-8.384, -3.871, 16.346], [-1.692, 6.776, 16.328], [-4.194, 4.357, 16.356], [-6.705, 1.931, 16.357], [-9.23, -0.486, 16.346], [-2.52, 10.159, 16.302], [-5.036, 7.756, 16.331], [-7.551, 5.32, 16.359], [-10.074, 2.891, 16.337], [-1.393, 1.432, 14.796], [-2.246, 4.816, 14.806], [-4.754, 2.403, 14.814], [-7.276, -0.016, 14.807], [-9.789, -2.441, 14.809], [-3.089, 8.206, 14.775], [-5.602, 5.79, 14.816], [-8.111, 3.362, 14.818], [-10.632, 0.938, 14.797], [-3.916, -0.981, 14.775], [-6.441, -3.399, 14.794], [-8.945, 6.755, 14.81], [-0.56, 10.622, 14.78], [-1.951, -0.484, 13.236], [-2.798, 2.9, 13.255], [-5.317, 0.492, 13.249], [-7.832, -1.935, 13.251], [-10.336, -4.361, 13.254], [-3.644, 6.276, 13.248], [-6.152, 3.868, 13.266], [-8.663, 1.45, 13.256], [-0.284, 5.314, 13.252], [-4.481, 9.677, 13.234], [-6.991, 7.252, 13.256], [-9.492, 4.834, 13.253], [-1.117, 8.701, 13.236], [0.0, 0.0, 10.09], [-0.838, 3.388, 10.09], [-3.354, 0.968, 10.09], [-5.869, -1.452, 10.09], [-8.384, -3.873, 10.09], [-1.677, 6.777, 10.09], [-4.192, 4.357, 10.09], [-6.708, 1.936, 10.09], [-9.223, -0.484, 10.09], [-2.515, 10.166, 10.09], [-5.031, 7.745, 10.09], [-7.546, 5.325, 10.09], [-10.061, 2.904, 10.09], [-1.397, 1.452, 8.544], [-2.236, 4.841, 8.544], [-4.751, 2.42, 8.544], [-7.266, 0.0, 8.544], [-9.782, -2.42, 8.544], [-3.074, 8.229, 8.544], [-5.59, 5.809, 8.544], [-8.105, 3.388, 8.544], [-10.62, 0.968, 8.544], [-3.913, -0.968, 8.544], [-6.428, -3.388, 8.544], [-8.943, 6.777, 8.544], [-0.559, 10.65, 8.544], [-1.956, -0.484, 7.0], [-2.795, 2.904, 7.0], [-5.31, 0.484, 7.0], [-7.825, -1.936, 7.0], [-10.341, -4.357, 7.0], [-3.633, 6.293, 7.0], [-6.149, 3.873, 7.0], [-8.664, 1.452, 7.0], [-0.28, 5.325, 7.0], [-4.472, 9.682, 7.0], [-6.987, 7.261, 7.0], [-9.502, 4.841, 7.0], [-1.118, 8.713, 7.0]]}, "structure_after_dft": {"cell_A": [[0.0, 12.586, 0.0], [-10.9, -6.293, 0.0], [0.0, 0.0, 29.593]], "symbols": ["Hf", "S", "S", "Hf", "S", "S", "Hf", "S", "S", "Hf", "S", "S", "Hf", "S", "S", "Hf", "S", "S", "Hf", "S", "S", "Hf", "S", "S", "Hf", "S", "S", "Hf", "S", "S", "Hf", "S", "S", "Hf", "S", "S", "Se", "Se", "Se", "Se", "Se", "Se", "Se", "Se", "Se", "Se", "Se", "Se", "Se", "Ti", "Ti", "Ti", "Ti", "Ti", "Ti", "Ti", "Ti", "Ti", "Ti", "Ti", "Ti", "Ti", "Se", "Se", "Se", "Se", "Se", "Se", "Se", "Se", "Se", "Se", "Se", "Se", "Se", "Se", "Se", "Se", "Se", "Se", "Se", "Se", "Se", "Se", "Se", "Se", "Se", "Se", "Ti", "Ti", "Ti", "Ti", "Ti", "Ti", "Ti", "Ti", "Ti", "Ti", "Ti", "Ti", "Ti", "Se", "Se", "Se", "Se", "Se", "Se", "Se", "Se", "Se", "Se", "Se", "Se", "Se"], "positions_A": [[-17.036, -0.252, 21.125], [-17.044, 1.835, 22.58], [-15.21, 0.802, 19.709], [-13.402, -0.254, 21.142], [-13.399, 1.839, 22.592], [-11.583, 0.808, 19.71], [-15.221, 2.893, 21.164], [-15.229, 4.997, 22.593], [-13.406, 3.946, 19.733], [-17.041, 6.042, 21.142], [-17.042, 8.147, 22.568], [-15.225, 7.081, 19.708], [-11.585, 2.898, 21.158], [-11.58, 5.0, 22.59], [-9.779, 3.953, 19.702], [-13.406, 6.044, 21.161], [-13.41, 8.151, 22.58], [-11.599, 7.092, 19.71], [-15.223, 9.188, 21.125], [-15.225, 11.281, 22.57], [-13.402, 10.24, 19.695], [-7.954, 2.898, 21.122], [-7.949, 4.992, 22.567], [-6.137, 3.945, 19.68], [-9.769, 6.046, 21.138], [-9.771, 8.142, 22.577], [-7.956, 7.092, 19.694], [-11.588, 9.19, 21.137], [-11.584, 11.285, 22.577], [-9.771, 10.237, 19.696], [-7.955, 9.188, 21.138], [-7.958, 11.285, 22.578], [-6.132, 10.228, 19.714], [-9.77, 12.336, 21.135], [-9.758, 14.434, 22.576], [-7.954, 13.38, 19.693], [0.001, -0.021, 16.324], [-0.838, 3.376, 16.337], [-3.341, 0.956, 16.322], [-5.861, -1.449, 16.318], [-8.384, -3.874, 16.337], [-1.693, 6.771, 16.321], [-4.194, 4.353, 16.348], [-6.704, 1.928, 16.349], [-9.229, -0.491, 16.338], [-2.518, 10.156, 16.297], [-5.037, 7.752, 16.322], [-7.551, 5.316, 16.35], [-10.074, 2.886, 16.327], [-1.397, 1.44, 14.778], [-2.244, 4.827, 14.788], [-4.755, 2.411, 14.797], [-7.274, -0.008, 14.788], [-9.789, -2.431, 14.788], [-3.086, 8.217, 14.763], [-5.599, 5.798, 14.798], [-8.11, 3.375, 14.801], [-10.63, 0.952, 14.78], [-3.917, -0.975, 14.761], [-6.438, -3.394, 14.777], [-8.946, 6.766, 14.792], [-0.561, 10.634, 14.766], [-1.95, -0.489, 13.226], [-2.798, 2.896, 13.245], [-5.316, 0.488, 13.24], [-7.832, -1.938, 13.241], [-10.335, -4.365, 13.243], [-3.645, 6.274, 13.24], [-6.152, 3.864, 13.256], [-8.664, 1.446, 13.247], [-0.285, 5.31, 13.242], [-4.481, 9.675, 13.224], [-6.99, 7.25, 13.246], [-9.491, 4.829, 13.243], [-1.118, 8.697, 13.227], [0.0, 0.0, 10.104], [-0.838, 3.388, 10.104], [-3.354, 0.968, 10.104], [-5.869, -1.452, 10.104], [-8.384, -3.873, 10.104], [-1.677, 6.777, 10.104], [-4.192, 4.357, 10.104], [-6.708, 1.936, 10.104], [-9.223, -0.484, 10.104], [-2.515, 10.166, 10.104], [-5.031, 7.745, 10.104], [-7.546, 5.325, 10.104], [-10.061, 2.904, 10.104], [-1.397, 1.452, 8.564], [-2.236, 4.841, 8.564], [-4.751, 2.42, 8.564], [-7.266, 0.0, 8.564], [-9.782, -2.42, 8.564], [-3.074, 8.229, 8.564], [-5.59, 5.809, 8.564], [-8.105, 3.388, 8.564], [-10.62, 0.968, 8.564], [-3.913, -0.968, 8.564], [-6.428, -3.388, 8.564], [-8.943, 6.777, 8.564], [-0.559, 10.65, 8.564], [-1.956, -0.484, 7.015], [-2.795, 2.904, 7.015], [-5.31, 0.484, 7.015], [-7.825, -1.936, 7.015], [-10.341, -4.357, 7.015], [-3.633, 6.293, 7.015], [-6.149, 3.873, 7.015], [-8.664, 1.452, 7.015], [-0.28, 5.325, 7.015], [-4.472, 9.682, 7.015], [-6.987, 7.261, 7.015], [-9.502, 4.841, 7.015], [-1.118, 8.713, 7.015]]}}], "run_times": ["starting structure from the learned potential PET-MAD, 2 runs (9 to 114 atoms): 22 to 62 s each on 16 vCPUs (AMD EPYC).", "r²SCAN+rVV10 relaxation in our DFT code (9 atoms): 57 s on 16 vCPUs (AMD EPYC).", "r²SCAN+rVV10 single point in our DFT code (9 atoms): 26 s on 16 vCPUs (AMD EPYC).", "r²SCAN+rVV10 single points on the whole and its two parts in our DFT code (9 atoms): 18 s on 16 vCPUs (AMD EPYC).", "r²SCAN+rVV10 relaxation in our DFT code (114 atoms): 325 s on 60 vCPUs (AMD EPYC).", "r²SCAN+rVV10 single point in our DFT code (114 atoms): 176 s on 60 vCPUs (AMD EPYC).", "r²SCAN+rVV10 single points on the whole and its two parts in our DFT code (114 atoms): 124 s on 60 vCPUs (AMD EPYC)."]}